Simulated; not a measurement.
{"formula": "K2TaCl6", "space_group": "Fm-3m", "property": "quasiparticle band gap", "method": {"name": "G₀W₀ from r²SCAN, without phonons or spin–orbit coupling", "program": "VASP 6.6.1", "known_error": "We have no test on such magnets, and in our tests on 16 magnetic insulators of 3d metals, G₀W₀ from r²SCAN missed the measured gap, mostly an optical one, by 0.35 eV on average and by 1.1 at worst, and was usually too narrow, but in one more, which r²SCAN leaves nearly without a gap, it was 2.3 eV too narrow."}, "notes": ["The remaining notes are on the crystal's structure and ground state.", "A real form can lie above another if it is made at high pressure or temperature. DFT can also misrank two forms, as r²SCAN puts rutile above anatase, and hcp Co above bcc.", "Without a U, the gap in r²SCAN+rVV10 of a compound with moments on an open d shell can be several times too narrow.", "The magnetic orders were compared without spin–orbit coupling, which is strong on Ta, and can change which is lowest.", "r²SCAN+rVV10 can choose the wrong magnetic order, or give one to a crystal that really has none."], "caution": "The crystal's structure or ground state is in some doubt; see the notes after the results.", "values": {"band_gap_eV": null}, "structure": {"cell": {"a": 9.799}, "sites": [["K", "8c", 0.25, 0.25, 0.25], ["Ta", "4a", 0, 0, 0], ["Cl", "24e", 0.2454, 0, 0]], "relaxed_in": "r²SCAN+rVV10", "starting_structure": "a measured one from the Crystallography Open Database"}, "ground_state": {"method": "r²SCAN+rVV10", "program": "our DFT code", "energy_above_hull_meV_per_atom": 7, "band_gap_eV": 0.2, "band_gap_with_spin_orbit_eV": 0.13, "magnetic_order": "ferromagnetic"}, "notes_on_the_results": {"notes": ["G₀W₀ gives no result, since VASP's run in r²SCAN ended with no gap, and so would screen the crystal as a metal.", "The remaining notes are on the crystal's structure and ground state.", "Its volume ends 6% smaller than in the measured structure from which it began, which is beyond the usual error.", "Another structure of this formula, one built by analogy with a form of K₂NbCl₆, in space group P4/mnc, lies 6 meV per atom below the crystal.", "A distortion to a lower symmetry strains the crystal by up to 1.4% and shifts atoms by up to 0.01 Å, which is averaged out in the structure that is given."]}, "run_times": {"this_property": ["VASP, G₀W₀@r²SCAN quasiparticle energies with their ground state (9 atoms, 4 k-points, 576 bands, 100 eV screening cutoff, spin-polarised): 3.0 min on 16 vCPUs (AMD EPYC).", "VASP, ground state for G₀W₀, unfinished (9 atoms, 2×2×2 k-mesh): 49 s on 16 vCPUs (Intel Xeon).", "Together these used 62 vCPU-minutes."]}}